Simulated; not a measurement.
{"formula": "Cs3OCl", "space_group": "Pnma", "property": "lattice thermal conductivity", "of": {"temperature_K": 300}, "method": {"name": "the phonons' Boltzmann equation with three-phonon, four-phonon and isotope scattering, and wave-like tunnelling between branches, on forces from r²SCAN+rVV10", "program": "The DFT code, phono3py 4.13 and FourPhonon 1.3, with our own scripts for the force constants", "known_error": "In our tests near 300 K, some in PBEsol, crystals that were too anharmonic for this method or had imaginary modes came out at 0.3 to 4 times the measured value."}, "notes": ["An element's sites are numbered in the order in which the structure lists them.", "Wavevectors q are in the reciprocal axes of the conventional cell.", "The remaining notes are on the crystal's structure and ground state.", "The gap in r²SCAN+rVV10 is typically 20 to 30% too narrow, by our tests."], "caution": "Some of these results are doubtful; see the notes after them.", "values": {"conductivity_W_per_m_K": null}, "structure": {"cell": {"a": 9.389, "b": 4.379, "c": 16.178}, "sites": [["Cs", "4c", 0.0301, 0.25, 0.1006], ["Cs", "4c", 0.1714, 0.25, 0.5007], ["Cs", "4c", 0.2875, 0.25, 0.7894], ["O", "4c", 0.1639, 0.25, 0.9377], ["Cl", "4c", 0.4237, 0.25, 0.1708]], "relaxed_in": "r²SCAN+rVV10", "starting_structure": "a measured one from the Crystallography Open Database"}, "ground_state": {"method": "r²SCAN+rVV10", "program": "dft", "energy_above_hull_meV_per_atom": 0, "magnetic_order": "none"}, "notes_on_the_results": {"notes": ["The conductivity isn't settled, since at 300 K the calculated widths of its phonons are on average 8.5% of their frequencies, and we trust this perturbation theory only up to 8%. The fitted force constants give no imaginary phonon.", "The solution itself came to 0.63 W/(m K), as a mean over directions. That and the figures below may be far off, and count as no values. In our tests, crystals that were too anharmonic mostly came out at 0.4 to 0.9 times their measured conductivities, but CuI at 4 times. The force constants were fitted to the forces in 70 randomly displaced supercells, with Born charges found by perturbation theory with r²SCAN.", "By direction, the solution came to 0.56 W/(m K) along a, 0.89 along b and 0.43 along c.", "The heat capacity is 1.21 MJ/(m³ K). In displacements as large as classical thermal motion's, the cubic forces are 29% of the harmonic ones. The strongest bonds set that figure, which says little of a loosely held atom. Over all the modes, most of which carry little heat, the phonons' widths are on average 8.5% of their frequencies. Four-phonon collisions make 15% of the scattering of those that carry the heat.", "Half of the heat is carried by phonons below 26 cm⁻¹, and nine tenths below 112, in a spectrum that reaches 323. Half is carried by free paths of over 7.3 nm, in modes that hold 2.1% of the heat capacity. Half is carried by phonons that are faster than 1.2 km/s, and half by those that live longer than 6.2 ps. These medians follow whichever modes still carry the heat, so more scattering can raise them. Those figures are of the mean over directions. In the worst one, half of the heat is carried by modes that hold 0.36% of the heat capacity, and the carriers' velocities have a median component that way of 0.97 km/s, and their lifetimes a median of 9.5 ps. In the best, those are 2.7%, 1.0 km/s and 4.5 ps.", "By frequency, in steps of 20 cm⁻¹ from zero, the shares of the heat are 31, 40, 11, 6, 1, 1, 1, 2 and 2%, with 4% above 180. By branch, counted from the lowest at each wavevector, the first 6 carry 18, 16, 12, 6, 11 and 3%, and the other 54 together 33%.", "These are the 8 modes with the largest shares of the heat on this mesh of 315 wavevectors, each with its number of equivalent wavevectors, its frequency, speed and lifetime, and their joint share: branch 5 at q = (1/7, 1/15, 1/3), ×8, 25 cm⁻¹, 2.3 km/s, 9.2 ps, 2.6%; branch 5 at q = (0, 1/15, 1/3), ×4, 22 cm⁻¹, 2.3 km/s, 13 ps, 2.2%; branch 5 at q = (1/7, 0, 1/3), ×4, 21 cm⁻¹, 2.3 km/s, 13 ps, 2.1%; branch 3 at q = (1/7, 1/15, 0), ×4, 20 cm⁻¹, 2.6 km/s, 9.7 ps, 1.7%; branch 3 at q = (0, 1/15, 0), ×2, 13 cm⁻¹, 2.5 km/s, 19 ps, 1.7%; branch 1 at q = (1/7, 0, 0), ×2, 7 cm⁻¹, 1.4 km/s, 62 ps, 1.6%; branch 3 at q = (1/7, 0, 0), ×2, 12 cm⁻¹, 2.3 km/s, 21 ps, 1.6%; branch 1 at q = (1/7, 1/15, 0), ×4, 8 cm⁻¹, 1.0 km/s, 48 ps, 1.3%. The modes nearest Γ also stand for the longer waves that the mesh misses, so their shares, and those of the lowest frequencies, depend on the mesh. The four-phonon rates are sampled at random, so the lifetime and share of a mode that is scattered mostly that way can be far off.", "It would be 14% higher without four-phonon scattering, the same with one isotope of each element, and 1% lower by relaxation times, which treat every collision as resisting the flow. Tunnelling between modes gives 29% of it, or 0.18 W/(m K), which is left out of the shares of the heat above. Our own correction for the longest sound waves, which phono3py's mesh samples poorly, gives 7% of the conductivity. In grains of 100 nm, whose walls scatter every phonon, it is 0.57 W/(m K), or 90% as much. That includes 0.18 W/(m K) of tunnelling, which was calculated again with the walls' scattering added to the modes' widths. Of the heat in those grains, tunnelling aside, half is carried below 29 cm⁻¹ and nine tenths below 138, and the lowest three branches carry 43%. With tunnelling, the conductivity within such a grain is 0.51 W/(m K) along a, 0.82 along b and 0.39 along c. Tunnelling isn't calculated again for the mean values without four-phonon scattering and with one isotope of each element, but is held at 0.18 W/(m K).", "By the fitted force constants, the lowest optical mode at Γ is 22 cm⁻¹, moving the atoms mostly along a, with 94% of its kinetic energy on Cs (46% on Cs2 and 40% on Cs1); and the lowest mode of the waves that double the cell, at q = (0, 0, 1/2), is 13 cm⁻¹, moving the atoms mostly along a, with 90% of its kinetic energy on Cs (32% on Cs2 and 31% on Cs1). Under 40 cm⁻¹ the fit can be off by tens of cm⁻¹, and can hide a weak instability. A mode can be low because its atoms are heavy, so these shares needn't show which atom is held most loosely.", "At 300 K its phonons are strongly damped. Heat then also shifts their frequencies, which is left out, and can change the value by a third or more.", "A separate calculation of its harmonic spectrum, by frozen waves, found no imaginary mode at its own wavevectors.", "The remaining notes are on the crystal's structure and ground state.", "Learned potentials relaxed some other structures of this formula and put them higher, and DFT didn't calculate them, so one may still be lower."]}, "run_times": {"this_property": ["Drawing of randomly displaced supercells: 2 s on 4 vCPUs (AMD EPYC).", "r²SCAN+rVV10 single point, 74 runs: from 9 s (60 atoms, 2 k-points) to 41 s (100 atoms, 4 k-points) on 16 vCPUs (AMD EPYC), summing to 21 min.", "r²SCAN DFPT permittivity and Born charges with their ground state (20 atoms, 30 k-points, further k-points of its own for the field's response): 36 s on 16 vCPUs (AMD EPYC).", "phono3py and FourPhonon, phonon Boltzmann transport with three-phonon scattering and randomly sampled four-phonon processes, after a fit of force constants to given forces (20 atoms, 315 three-phonon q-points): 4.1 min on 16 vCPUs (AMD EPYC).", "Together these used 6.9 vCPU-hours."]}}